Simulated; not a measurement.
{"formula": "Cs2LiFe3F12", "space_group": "R-3m", "property": "effective masses", "method": {"name": "r²SCAN+U without spin–orbit coupling or phonons, as the bare bands' conductivity masses, averaged over each edge's carriers at 300 K", "program": "The DFT code and BoltzTraP2 26.3.1"}, "notes": ["A carrier's mass is the harmonic mean over directions.", "The distance to the next band is the least at one k-point, among the states within 0.1 eV of the edge.", "The masses are averaged over magnetic domains.", "A density-of-states mass is that of one band with both spins which would hold as many carriers.", "The moments are held in their order, which a real crystal may have lost at 300 K. Another order, even of nearly the same energy, can halve or double a heavy mass.", "Values are capped at 50 mₑ. A heavier mass is only rough, and the interpolation's noise can make it far too light.", "These masses can depend strongly on the U, and with the same U two codes differed by a quarter in one of our tests. Real carriers in such a crystal may hop as small polarons, which are left out.", "Coordinates of k are in the reciprocal axes of the conventional cell.", "The remaining notes are on the crystal's structure and ground state.", "In our tests on five chlorides and bromides, the gap in r²SCAN with a U was up to 1.5 eV too narrow. We have tested no fluoride, whose gap may be several eV too narrow.", "r²SCAN+U can choose the wrong magnetic order, or give one to a crystal that really has none."], "caution": "Some of these results are doubtful; see the notes after them.", "values": {"electron_mass_mₑ": 10, "electron_masses_by_direction_mₑ": {"in the ab plane": 6.9, "along c": "over 50"}, "electron_density_of_states_mass_mₑ": 9.0, "effective_density_of_conduction_states_at_300_K_per_cm3": 6.8e+20, "conduction_bottom_at": "zone-boundary point k = (0, 0.5, 1)", "distance_to_the_next_conduction_band_of_its_spin_eV": 0.1, "distance_to_the_conduction_bottom_of_the_other_spin_eV": 0.18, "hole_mass_mₑ": 2.5, "hole_masses_by_direction_mₑ": {"in the ab plane": 2.9, "along c": 2.0}, "hole_density_of_states_mass_mₑ": 2.4, "effective_density_of_valence_states_at_300_K_per_cm3": 9.2e+19, "valence_top_at": "zone-boundary point k = (0.5, 0, 0.5)", "distance_to_the_next_valence_band_of_its_spin_eV": 0.44, "distance_to_the_valence_top_of_the_other_spin_eV": 0.31}, "structure": {"cell": {"a": 7.384, "c": 17.695}, "sites": [["Cs", "6c", 0, 0, 0.3681], ["Li", "3a", 0, 0, 0], ["Fe", "9d", 0.5, 0, 0.5], ["F", "18h", 0.1281, 0.8719, 0.1888], ["F", "18h", 0.1319, 0.8681, 0.9361]], "relaxed_in": "r²SCAN+U (U = 2.5 eV on Fe)", "starting_structure": "a guess, made by putting other elements into another crystal's structure, and relaxing or resizing it with learned potentials"}, "ground_state": {"method": "r²SCAN+U", "program": "dft", "energy_above_hull_meV_per_atom": 0, "magnetic_order": "ferrimagnetic", "kind_of_order_is_decided_in_this_method": false}, "notes_on_the_results": {"notes": ["Electrons, whose edge lies at the zone-boundary point k = (0, 0.5, 1): 6.92 mₑ in the ab plane and over 25000 along c, with a harmonic mean of 10.4. Their density-of-states mass, that of one band with both spins which would hold as many carriers as all their valleys do, is 9.01 mₑ. At the edge's own wavevector, the next band of its spin lies 0.17 eV higher. Among the states within 0.1 eV of the edge, that vertical distance falls to about 0.10 eV. The other spin's edge lies about 0.18 eV higher.", "The remaining notes are on the crystal's structure and ground state.", "The magnetic order is undecided, since the lowest states are too close to rank with confidence.", "The gap depends on the order: in r²SCAN+U and on the same k-points, another state, with opposed spins and no net moment, has a gap that is 0.24 eV wider.", "A non-collinear magnetic order, of which none was calculated, is likely to be lower.", "In its magnetic order, a distortion shifts atoms by up to 0.02 Å, which is averaged out in the structure that is given."], "on_the_method": {"known_error": "We have no test on magnets or on bands as narrow as its electrons', whose masses depend strongly on the functional and the U, and whose real carriers often hop as small polarons."}}, "run_times": {"this_property": ["r²SCAN+U single point with band energies, 6 runs (18 atoms, 6×6×6 k-mesh, spin-polarised): from 20 s (bands at 1 k-point) to 77 s (bands at 320 k-points) on 16 vCPUs (Intel Xeon), summing to 4.9 min.", "BoltzTraP2, band interpolation and Boltzmann transport (18 atoms, 12 bands, 572 irreducible k-points): 7 s on 4 vCPUs (AMD EPYC).", "Together these used 78 vCPU-minutes."]}}